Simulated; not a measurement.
{"formula": "K3NpO4(OH)2·2H2O", "space_group": "P2_1/c", "property": "effective masses", "method": {"name": "r²SCAN without spin–orbit coupling or phonons, as the bare bands' conductivity masses, averaged over each edge's carriers at 300 K", "program": "The DFT code and BoltzTraP2 26.3.1"}, "notes": ["A carrier's mass is the harmonic mean over directions.", "The distance to the next band is the least at one k-point, among the states within 0.1 eV of the edge.", "A density-of-states mass gives the effective density of states at 300 K, and can lie under the conductivity mass where a band isn't parabolic.", "Values are capped at 50 mₑ. A heavier mass is only rough, and the interpolation's noise can make it far too light.", "In reality an actinide's 5f bands are much changed by spin–orbit coupling and by correlation, which are left out, so the figures for any edge that is made of them are only a rough guide.", "Coordinates of k are in the reciprocal axes of the conventional cell.", "The remaining notes are on the crystal's structure and ground state.", "Where empty 5f levels set the gap, that in r²SCAN can be far narrower than a hybrid functional's, and we haven't tested it against measurement.", "With spin–orbit coupling a gap in r²SCAN is usually too narrow, so it needn't be nearer the real one than the gap without."], "caution": "Some of these results are doubtful; see the notes after them.", "structure": {"cell": {"a": 7.8, "b": 8.35, "c": 7.712, "beta": 119.4}, "sites": [["K", "2a", 0, 0, 0], ["K", "4e", 0.4133, 0.1943, 0.4595], ["Np", "2c", 0, 0, 0.5], ["O", "4e", 0.1347, 0.1954, 0.5793], ["O", "4e", 0.1714, 0.5657, 0.903], ["O", "4e", 0.224, 0.6048, 0.3206], ["O", "4e", 0.4467, 0.5025, 0.6879], ["H", "4e", 0.1916, 0.7155, 0.3328], ["H", "4e", 0.3634, 0.5406, 0.5479], ["H", "4e", 0.4306, 0.5378, 0.3032]], "relaxed_in": "r²SCAN", "starting_structure": "a calculated one from the Materials Project"}, "values": {"electron_mass_mₑ": "over 50", "electron_masses_by_direction_mₑ": {"along b": "over 50", "at 4° from c": "over 50", "at 4° from the normal to the bc plane": "over 50"}, "electron_density_of_states_mass_mₑ": 48, "effective_density_of_conduction_states_at_300_K_per_cm3": 8.3e+21, "conduction_bottom_at": "zone-boundary point k = (0.5, 0.5, −0.5)", "distance_to_the_next_conduction_band_eV": 0.0, "hole_mass_mₑ": 6.2, "hole_masses_by_direction_mₑ": {"at 6° from [10−1]": 4.3, "along b": 6.3, "at 5° from [101]": 11}, "hole_density_of_states_mass_mₑ": 5.3, "effective_density_of_valence_states_at_300_K_per_cm3": 3e+20, "valence_top_at": "zone-boundary point k = (0.5, 0, 0)", "distance_to_the_next_valence_band_eV": 0.0}, "ground_state": {"method": "r²SCAN", "program": "dft", "energy_above_hull_meV_per_atom": 0, "magnetic_order": "none"}, "notes_on_the_results": {"notes": ["The conduction band comes within 0.02 eV of its bottom at the zone-boundary point k = (0.5, 0, 0) too.", "Electrons, whose edge lies at the zone-boundary point k = (0.5, 0.5, −0.5): 3200 mₑ along b, 3300 at 4° from c and 26000 at 4° from the normal to the bc plane, with a harmonic mean of 4500. Their band comes within 0.02 eV of that edge at the zone-boundary point k = (0.5, 0, 0), where the gap counts as direct. Their density-of-states mass, with all bands and valleys, is 48.0 mₑ. Two bands meet at the edge.", "The gap of these bands, 1.81 eV, is well under HSE06's with spin–orbit coupling, 3.32, so their edges may be other states than the real ones, or have other shapes."], "on_the_method": {"known_error": "We have no test on bands as narrow as its electrons' and holes', whose masses depend strongly on the functional, and whose real carriers often hop as small polarons."}}, "run_times": {"this_property": ["r²SCAN single point with band energies, 5 runs (36 atoms, 3×3×3 k-mesh): from 17 s (bands at 43 k-points) to 63 s (bands at 320 k-points) on 16 vCPUs (AMD EPYC), summing to 3.1 min.", "BoltzTraP2, band interpolation and Boltzmann transport (36 atoms, 8 bands, 213 irreducible k-points): 4 s on 4 vCPUs (AMD EPYC).", "Together these used 50 vCPU-minutes."]}}